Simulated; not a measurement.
{"formula": "SiTe", "space_group": "Cm", "property": "electronic permittivity and Born charges", "method": {"name": "HSE06 perturbation theory, with the ions held, on the structure from r²SCAN+rVV10", "program": "dft", "known_error": "In our tests of HSE06 on 19 crystals without moments, the electronic permittivity was typically 2% from the measured one, and at worst 35% too low."}, "notes": ["The indices and the reflectance, at normal incidence, hold well below the gap and above the vibrations, and the polarisability is by Clausius and Mossotti's relation. A single permittivity is a mean over directions, and the single index and the reflectance follow from the mean electronic permittivity. The principal indices are listed lowest first, and the birefringence is their spread.", "Tensors have x along a and y in the plane of a and b, and a Born tensor is that of the atom at its site's listed position, with a row for each direction of the field. An element's sites are numbered in the structure's order.", "The structure's stability wasn't tested in HSE06.", "The values leave out spin–orbit coupling.", "The remaining notes are on the crystal's structure and ground state.", "Without spin–orbit coupling, a narrow gap in r²SCAN+rVV10 of a compound of Sb, Te, Hg or Tl can be too wide as well as too narrow."], "caution": "Some of these results are doubtful; see the notes after them.", "values": {"electronic_permittivity": 8.89, "refractive_index": 2.98, "principal_refractive_indices": [2.664, 3.061, 3.192], "birefringence": 0.528, "reflectance_below_the_gap": 0.248, "electronic_polarisability_Å3_per_formula_unit": 10.6, "electronic_permittivity_tensor": [[10.2, 0, -0.05], [0, 7.1, 0], [-0.05, 0, 9.37]], "born_charges_e": [{"site": "Si1", "mean": 1.22, "tensor": [[1.47, 0, 1.29], [0, 0.69, 0], [0.87, 0, 1.48]]}, {"site": "Si2", "mean": 1.11, "tensor": [[2.14, 0, -0.17], [0, 0.59, 0], [0.18, 0, 0.59]]}, {"site": "Te", "mean": -1.16, "tensor": [[-1.81, 0.03, -0.56], [-0.07, -0.64, -0.08], [-0.52, -0.22, -1.04]]}]}, "structure": {"cell": {"a": 4.872, "b": 13.994, "c": 4.088, "beta": 118.09}, "sites": [["Si", "2a", 0, 0, 0], ["Si", "2a", 0.2804, 0, 0.6528], ["Te", "4b", 0.1362, 0.3577, 0.7643]], "relaxed_in": "r²SCAN+rVV10", "starting_structure": "a calculated one from the Alexandria database"}, "ground_state": {"method": "r²SCAN+rVV10", "program": "dft", "energy_above_hull_meV_per_atom": 113, "magnetic_order": "none"}, "notes_on_the_results": {"notes": ["Those differ slightly, which adds to the error of any difference between the runs, and can by itself fail a check.", "The field's first k-mesh was too coarse, so HSE06's response is from a finer one.", "Light that passes straight through the layers has indices of 3.061 and 3.192, which differ by 0.131.", "Where the gap without exact exchange is narrow or closed, as it is here, HSE06's electronic permittivity can be far off.", "The remaining notes are on the crystal's structure and ground state.", "Another structure of this formula, one from Alexandria in space group Cmc2_1, lies 55 meV per atom below the crystal."]}, "run_times": {"this_property": ["HSE06 single point (4 atoms, 72 k-points): 11 s on 16 vCPUs (Intel Xeon).", "HSE06 DFPT permittivity and Born charges with their ground state (4 atoms, 72 k-points): 5.7 min on 16 vCPUs (Intel Xeon).", "r²SCAN DFPT permittivity and Born charges with their ground state (4 atoms, 72 k-points): 90 s on 4 vCPUs (Intel Xeon).", "r²SCAN DFPT permittivity and Born charges with their ground state (4 atoms, 189 k-points, 750-point k-mesh for the density and further k-points of its own for the field's response): 90 s on 16 vCPUs (Intel Xeon).", "HSE06 DFPT permittivity and Born charges with their ground state (4 atoms, 288 k-points, further k-points of its own for the field's response): 12 min on 32 vCPUs (Intel Xeon).", "Together these used 8.6 vCPU-hours."]}}